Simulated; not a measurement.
{"formula": "Pt3CuAu2", "space_group": "P-3m1", "property": "Mössbauer parameters", "of": {"nucleus": "197Au"}, "method": {"name": "r²SCAN", "program": "dft", "known_error": "Those of linear gold(I) were 11 to 38% too small, and those of square-planar gold(III) up to 1.9 mm/s off, most of all where the measured one is near zero."}, "notes": ["Spin–orbit coupling is left out, which can move the gradients at and beside Pt and Au. In our tests it moved some heavy elements' by next to nothing, and Bi's in Bi₂Se₃ by over half."], "caution": "Some of these results are doubtful; see the notes after them.", "structure": {"cell": {"a": 2.793, "c": 13.706}, "sites": [["Pt", "1a", 0, 0, 0], ["Pt", "2d", "1/3", "2/3", 0.3503], ["Cu", "1b", 0, 0, 0.5], ["Au", "2d", "1/3", "2/3", 0.8255]], "relaxed_in": "r²SCAN", "starting_structure": "a calculated one from the Open Quantum Materials Database"}, "values": {"sites": {"Au": {"isomer_shift_mm_per_s": null, "quadrupole_splitting_mm_per_s": -0.07}}}, "ground_state": {"method": "r²SCAN", "program": "dft", "energy_above_hull_meV_per_atom": 48, "magnetic_order": "none"}, "notes_on_the_results": {"notes": ["The parameters are for atoms at rest. Velocities are for the γ ray of 77.3 keV. The splitting has the sign of eQVzz, for the ground level's tabulated quadrupole moment Q of +547 mb (Stone, IAEA, INDC(NDS)-0833, 2021).", "At Au the isomer shift comes out as −0.85 mm/s.", "At Au, a coarser mesh of k-points changes the quadrupole splitting by 0.02 mm/s.", "So its gradient, in 10²¹ V/m², isn't given as a value: Vzz = −0.62 along c and η = 0.", "By Löwdin's projections in the DFT code, Au's d orbitals hold 9.74 electrons, and dxy + dx²−y² − (dxz + dyz)/2 − dz² is +0.01, with z along the axis of Vzz. These counts move charge from anions to cations, so they compare only between sites with like neighbours, and to about 0.03 electron. A positive imbalance makes Vzz more positive, but uneven p orbitals, which aren't counted, often outweigh it.", "The isomer shift is against a source in Pt, from the density at the nucleus by a straight line that is fitted to the measured shifts of 12 sites. It misses those by nearly a fifth of their range, so the shift isn't given as a value."]}, "run_times": {"this_property": ["r²SCAN single point with electric field gradients (6 atoms, 4,500 k-points): 39 s on 4 vCPUs (Intel Xeon).", "r²SCAN single point with electric field gradients on a coarser k-mesh as a check (6 atoms, 2,304 k-points): 35 s on 4 vCPUs (Intel Xeon).", "r²SCAN single point (6 atoms, 972 k-points): 19 s on 4 vCPUs (AMD EPYC).", "Together these used 6.2 vCPU-minutes."]}}